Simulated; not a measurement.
{"formula": "GaO", "space_group": "P4_12_12", "property": "surface energy and band edges", "of": {"face": "(1 1 0)", "termination": "O, with GaO at 0.42 Å beneath it as cut"}, "method": {"name": "r²SCAN on a slab, with HSE06 for the band edges that are marked so", "program": "dft", "known_error": "In our tests on ten faces, ionisation energies were on average 0.4 eV off in HSE06 and 0.8 in r²SCAN, and up to 1.1 and 1.7 too low (MgO), and seven faces' affinities 0.3 and 0.4 eV off on average, and up to 0.9 and 1.2; the surface energy is untested."}, "notes": ["The band edges are the crystal's own, and leave out the face's states in the gap.", "The cut breaks 5.9 Ga–O (1.86 Å) bonds per nm², for the two new faces together.", "The slab is bare and stoichiometric. A learned potential (PET-OMat) chose its cut and starting positions, from which r²SCAN relaxed it, with its middle held. A reconstruction may have been missed.", "The remaining notes are on the crystal's structure and ground state.", "The crystal lies 61 meV per atom above another structure of this formula, one from our own calculations in space group Pbca.", "The gap in r²SCAN is typically 20 to 30% too narrow, by our tests."], "values": {"surface_energy_J_per_m2": 1.04, "ionisation_energy_eV": 6.11, "electron_affinity_eV": 2.02, "ionisation_energy_hse06_eV": 6.5, "electron_affinity_hse06_eV": 1.64, "gap_at_face_eV": 3.24, "filled_surface_states_above_valence_top_eV": 0.21, "empty_surface_states_below_conduction_bottom_eV": 0.64, "tensile_surface_stress_averaged_over_directions_N_per_m": 0.6, "outer_atoms_move_out_from_slab_middle_A": {"O": -0.05}}, "structure": {"cell": {"a": 5.351, "c": 8.961}, "sites": [["Ga", "8b", 0.0532, 0.1641, 0.1523], ["O", "8b", 0.0587, 0.7375, 0.4604]], "relaxed_in": "r²SCAN", "starting_structure": "a calculated one from the Alexandria database", "slab": {"atoms": 80, "thickness_A": 18.9, "surface_cell": {"a": 7.57, "b": 8.96, "gamma": 90.0}}}, "ground_state": {"method": "r²SCAN", "program": "dft", "energy_above_hull_meV_per_atom": 61, "magnetic_order": "none"}, "run_times": {"this_property": ["The learned potential PET-OMat, first guess at the structure, which DFT may not use (16 atoms): 11 s on 4 vCPUs (AMD EPYC).", "The learned potential PET-OMat, screening and relaxations of candidate slabs, 3 runs (at most 128 atoms): from 58 s (1 face) to 5.8 min (13 faces) on 16 vCPUs (AMD EPYC), summing to 8.2 min.", "r²SCAN relaxation in a fixed cell, 6 runs (cell with vacuum): from 16 s (32 atoms, 9 k-points, 5 steps) to 44 s (48 atoms, 9 k-points, 5 steps) on 16 vCPUs (AMD EPYC), summing to 3.1 min.", "r²SCAN single point, 8 runs: from 15 s (16 atoms, 48 k-points) to 57 s (32 atoms, 12 k-points, cell with vacuum) on 4 vCPUs (AMD EPYC), summing to 5.1 min.", "r²SCAN single point, 4 runs (cell with vacuum): from 14 s (48 atoms, 9 k-points) to 27 s (80 atoms, 9 k-points) on 16 vCPUs (AMD EPYC), summing to 83 s.", "r²SCAN single point with band energies, 3 runs (cell with vacuum): from 51 s (48 atoms, 16 k-points, bands at 28 k-points) to 80 s (80 atoms, 9 k-points, bands at 16 k-points) on 16 vCPUs (AMD EPYC), summing to 3.1 min.", "r²SCAN single point with band energies (16 atoms, 32 k-points, bands at 1 k-point): 15 s on 4 vCPUs (AMD EPYC).", "HSE06 single point with band energies (16 atoms, 32 k-points, bands at 2 k-points): 39 s on 16 vCPUs (AMD EPYC).", "HSE06 single point, 3 runs (cell with vacuum): from 5.6 min (32 atoms, 9 k-points) to 8.3 min (48 atoms, 4 k-points) on 16 vCPUs (AMD EPYC), summing to 20 min.", "Together these used 10 vCPU-hours.", "These runs were for 3 cuts of its faces together."]}}